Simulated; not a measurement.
{"formula": "Ba2BS6", "space_group": "P2_1/c", "property": "refractive index and optical absorption", "method": {"name": "r²SCAN+rVV10 by independent particles, moved to HSE06's gap, without excitons, local fields, phonons or spin–orbit coupling", "program": "dft", "known_error": "In our tests on 54 crystals with direct gaps over 1.2 eV, it missed the refractive index measured below the gap by 3% on average, while Abbe numbers were about a quarter too high, and absorption near the edge was often only half the measured."}, "notes": ["The onsets share the error of HSE06's gap. In our tests on 150 semiconductors to which it gave 1 to 4 eV, HSE06 missed the measured gap by 0.3 eV on average, and was up to about 1 eV too narrow in ionic ones.", "Coordinates of k are in the reciprocal axes of the conventional cell.", "The remaining notes are on the crystal's structure and ground state.", "The gap in r²SCAN+rVV10 is typically 20 to 30% too narrow, by our tests."], "values": {"refractive_index_at_long_wavelengths": 2.21, "electronic_permittivity": 4.87, "refractive_index_at_589_nm": 2.3, "refractive_index_at_589_nm_by_polarisation": {"nearly perpendicular to the ab plane": 2.27, "at 8° from a": 2.29, "along b": 2.35}, "birefringence_at_long_wavelengths": 0.065, "birefringence_at_589_nm": 0.075, "abbe_number": 16, "onset_of_direct_absorption_at_1_per_μm_eV": 3.27, "onset_above_band_gap_eV": 0.03, "onset_of_direct_absorption_at_10_per_μm_eV": 3.89, "direct_absorption_at_589_nm_per_μm": 0, "efficiency_of_an_ideal_solar_cell_0.5_μm_thick_by_direct_absorption_percent": 2.1}, "structure": {"cell": {"a": 9.151, "b": 13.025, "c": 16.758, "beta": 115.18}, "sites": [["Ba", "4e", 0.0018, 0.2134, 0.2229], ["Ba", "4e", 0.1779, 0.0285, 0.6255], ["Ba", "4e", 0.3285, 0.5272, 0.6587], ["Ba", "4e", 0.4644, 0.2504, 0.5105], ["B", "4e", 0.2151, 0.0163, 0.4182], ["B", "4e", 0.4016, 0.2489, 0.7422], ["S", "4e", 0.0405, 0.5576, 0.7135], ["S", "4e", 0.0971, 0.0991, 0.9157], ["S", "4e", 0.1064, 0.1303, 0.4251], ["S", "4e", 0.1913, 0.6102, 0.9521], ["S", "4e", 0.2159, 0.64, 0.4791], ["S", "4e", 0.2564, 0.2172, 0.1326], ["S", "4e", 0.2929, 0.0023, 0.9592], ["S", "4e", 0.344, 0.62, 0.2975], ["S", "4e", 0.3499, 0.1621, 0.8101], ["S", "4e", 0.359, 0.0553, 0.3741], ["S", "4e", 0.3875, 0.7085, 0.2057], ["S", "4e", 0.4793, 0.5718, 0.8591]], "relaxed_in": "r²SCAN+rVV10", "starting_structure": "a measured one from the Crystallography Open Database"}, "ground_state": {"method": "r²SCAN+rVV10", "program": "dft", "energy_above_hull_meV_per_atom": 6, "magnetic_order": "none"}, "notes_on_the_results": {"notes": ["Every transition is moved up by 0.78 eV, which makes the least direct gap 3.25 eV, as in HSE06. That is also its band gap, to within 0.02 eV.", "The transition across r²SCAN+rVV10's least direct gap, at a point near k = (0.23, 0, 0.11), is weak: its Kane energy 2|p|²/m is 0.09 eV, as a mean over polarisations. Several states lie at each end, and the Kane energy is summed over those at one end. The first transition at that point whose mean Kane energy is 1 eV or more lies 1.07 eV higher.", "Some polarisation reaches 1 per μm at 3.25 eV, and at 3.61 eV all of them do, a spread of 0.35 eV. The first polarisation lies along b and the last along b, 0° apart.", "Up to 10 eV, the mean ε₂, smoothed, has a peak of 7.1 at 6.9 eV."]}, "run_times": {"this_property": ["HSE06 single point with band energies (72 atoms, 4 k-points, bands at 8 k-points): 3.5 min on 32 vCPUs (AMD EPYC).", "r²SCAN+rVV10 single point with independent-particle optics (72 atoms, 12 k-points, 406 empty bands): 28 min on 32 vCPUs (AMD EPYC).", "r²SCAN+rVV10 single point with independent-particle optics (72 atoms, 12 k-points, 1 k-point for the optics, 203 empty bands): 1.8 min on 16 vCPUs (AMD EPYC).", "Together these used 17 vCPU-hours."]}}